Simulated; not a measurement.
{"material": "amorphous Fe₅₈Co₂₈Zr₁₄", "nominal_atomic_percent": {"Co": 28.0, "Fe": 58.0, "Zr": 14.0}, "how_its_cells_were_made": "The learned potential PET-OMat-S 1.0 cooled 4 melts of about 100 atoms (starting temperature 1500 to 1900 K) at 12 to 15 K/ps, with its pressure corrected to DFT's, to 45% of their starting temperature, and then to 300 K in a few ps. VASP, in r²SCAN at one k-point, with collinear spin from a ferromagnetic start, then relaxed each glass's atoms and volume at 0 K. So fast a quench leaves more disorder than a real glass has, and the composition may really crystallise or unmix.", "cell": "Number 1 of 4. One cell's values scatter about the glass's.", "atoms_in_the_cell": {"Co": 28, "Fe": 58, "Zr": 14}, "structure": {"method": "A learned potential's quench, relaxed in r²SCAN by VASP.", "cubic_cell_side_angstrom": 10.951, "positions_angstrom": {"Co": [[2.18, 5.23, 7.44], [8.23, 5.48, 2.99], [10.87, 4.84, 8.28], [0.04, 10.45, 1.04], [10.9, 4.61, 5.86], [4.54, 6.26, 7.4], [8.99, 10.08, 9.57], [1.33, 1.09, 8.22], [5.77, 3.99, 6.59], [9.92, 8.51, 3.16], [4.49, 0.58, 0.81], [5.76, 4.51, 10.2], [1.52, 3.37, 9.3], [5.48, 7.92, 1.37], [4.01, 4.58, 2.96], [3.16, 7.71, 0.49], [10.39, 1.93, 6.36], [5.42, 2.25, 10.53], [3.05, 1.18, 9.99], [8.25, 1.21, 3.09], [8.14, 7.57, 9.18], [7.78, 3.16, 10.82], [8.42, 9.21, 7.16], [3.78, 5.57, 9.55], [0.51, 6.9, 6.55], [3.91, 9.64, 2.07], [4.38, 8.85, 7.55], [5.91, 1.75, 6.47]], "Fe": [[7.9, 10.02, 4.0], [1.49, 3.01, 6.86], [5.12, 7.61, 5.43], [8.12, 1.14, 5.49], [2.03, 4.96, 4.72], [9.37, 6.05, 4.86], [7.18, 0.53, 10.32], [7.79, 8.03, 2.36], [0.64, 6.82, 4.04], [8.56, 3.4, 2.08], [9.0, 6.53, 7.22], [6.59, 9.5, 8.81], [3.47, 0.71, 7.08], [10.2, 6.47, 9.86], [7.83, 0.63, 7.88], [8.66, 4.65, 9.22], [10.74, 2.16, 2.3], [7.2, 8.85, 0.03], [6.62, 5.43, 8.29], [6.32, 10.31, 1.76], [4.47, 2.26, 2.45], [10.2, 6.62, 1.78], [6.62, 7.62, 7.3], [8.7, 10.31, 1.58], [9.39, 3.02, 4.34], [5.78, 0.66, 3.86], [2.36, 9.99, 0.29], [6.01, 6.28, 3.2], [1.65, 5.87, 1.79], [6.84, 2.74, 8.68], [1.54, 5.58, 10.26], [9.27, 1.43, 0.57], [10.41, 8.39, 8.34], [4.77, 9.56, 10.48], [2.74, 7.33, 5.98], [4.38, 5.3, 5.23], [0.53, 10.21, 9.57], [1.93, 3.44, 2.62], [0.89, 1.51, 0.01], [1.19, 8.72, 2.28], [0.84, 2.6, 4.49], [5.27, 0.6, 8.71], [0.86, 7.94, 0.04], [10.02, 8.52, 5.62], [6.7, 1.73, 1.53], [7.64, 7.85, 4.93], [1.47, 9.5, 7.04], [4.54, 5.86, 0.94], [1.47, 0.62, 5.74], [9.55, 8.42, 0.27], [5.44, 7.28, 9.69], [1.21, 9.02, 4.73], [5.73, 8.92, 3.59], [3.02, 10.19, 8.86], [6.03, 4.05, 1.57], [6.85, 5.78, 5.66], [10.79, 4.62, 3.22], [10.29, 10.69, 7.23]], "Zr": [[3.52, 9.97, 4.93], [3.41, 7.25, 3.27], [2.19, 0.69, 2.56], [9.84, 1.99, 9.0], [3.59, 2.54, 5.01], [8.46, 3.76, 6.73], [2.31, 7.62, 8.77], [6.19, 10.13, 6.18], [3.19, 3.48, 0.41], [6.58, 3.39, 4.12], [7.62, 6.04, 0.42], [10.61, 4.1, 0.41], [3.99, 3.23, 8.25], [10.41, 0.09, 4.03]]}}, "density": {"method": "The volume that VASP's r²SCAN gave after the learned potential's quench.", "known_error": "Against 31 measured amorphous metals it was 3% high on average, and its root-mean-square error in a change was 9%.", "g_per_cm3": 7.8}}